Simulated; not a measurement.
{"formula": "TaNiCuAl", "space_group": "F-43m", "property": "plasma frequency and Fermi velocity", "method": {"name": "r²SCAN", "program": "The DFT code and BoltzTraP2 26.3.1", "known_error": "In our tests on 28 metals, its plasma frequencies missed the measured ones by 13% in the median and were mostly too high, most of all in the magnets Fe and FeSn, at 1.7 and 2.6 times the measured."}, "notes": ["BoltzTraP2 interpolated the bands from 328 irreducible k-points. The sums over the Fermi surface are at 300 K, without spin–orbit coupling. The plasma frequency is Drude's, unscreened. All electrons are taken to have one mean free path λ, which isn't calculated. Correlations that make electrons heavier are left out."], "values": {"plasma_frequency_eV": 4.8, "rms_fermi_velocity_1e5_m_per_s": 5.26, "resistivity_times_mean_free_path_1e-16_ohm_m2": 11.6}, "structure": {"cell": {"a": 5.99}, "sites": [["Ta", "4a", 0, 0, 0], ["Ni", "4c", 0.25, 0.25, 0.25], ["Cu", "4d", 0.75, 0.75, 0.75], ["Al", "4b", 0.5, 0.5, 0.5]], "relaxed_in": "r²SCAN", "starting_structure": "a calculated one from the Open Quantum Materials Database"}, "ground_state": {"method": "r²SCAN", "program": "dft", "energy_above_hull_meV_per_atom": 85, "magnetic_order": "none"}, "notes_on_the_results": {"notes": ["On their own k-mesh, these sums have 0.43 states per eV and atom at the Fermi level."]}, "run_times": {"this_property": ["r²SCAN single point with band energies, 5 runs (4 atoms, 9×9×9 k-mesh): from 11 s (bands at 56 k-points) to 22 s (bands at 320 k-points) on 4 vCPUs (Intel Xeon), summing to 83 s.", "BoltzTraP2, band interpolation and Boltzmann transport, 3 runs (4 atoms, 2 bands): from 5 s (56 irreducible k-points) to 6 s (145 irreducible k-points) on 4 vCPUs (AMD EPYC), summing to 16 s.", "Together these used 6.6 vCPU-minutes."]}}